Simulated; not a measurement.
{"formula": "Cr2TiSe4", "space_group": "C2/m", "property": "magnetic moments under pressure", "method": {"name": "r²SCAN, from cells of slightly less and more volume with the shape and atoms relaxed, at 0 K", "program": "dft", "known_error": "In our tests of r²SCAN on three strongly magnetic metals, the net moment's fall with pressure was within 12% of the measured one in two of them, but three times too small in YFe₂, and in 29 crystals whose d ln m/d ln V was 1 or more, another meta-GGA found no magnetic order in half, and typically differed by a factor of two in the rest."}, "notes": ["The remaining notes are on the crystal's structure and ground state.", "r²SCAN can give a metal moments that are too large, or that the real one lacks, and can choose the wrong order."], "caution": "The crystal's structure or ground state is in some doubt; see the notes after the results.", "values": {"log_moment_slope_with_log_volume": 0.34, "hydrostatic_bulk_modulus_GPa": 72.4}, "structure": {"cell": {"a": 13.605, "b": 3.649, "c": 6.488, "beta": 117.96}, "sites": [["Cr", "4i", 0.2619, 0, 0.2783], ["Ti", "2a", 0, 0, 0], ["Se", "4i", 0.1266, 0, 0.4485], ["Se", "4i", 0.3658, 0, 0.0276]], "relaxed_in": "r²SCAN", "starting_structure": "a calculated one from the Materials Project"}, "ground_state": {"method": "r²SCAN", "program": "dft", "energy_above_hull_meV_per_atom": 0, "magnetic_order": "ferromagnetic"}, "notes_on_the_results": {"notes": ["With 2% less and more volume (steps of 0.02 in ln V), and the shape and atoms relaxed, in the same magnetic order, the pressure changes by +1.51 and −1.38 GPa, which is a bulk modulus of 72.4 GPa. Each 1% of volume changes a by 0.41%, b by 0.31% and c by 0.33%, and the angles too.", "The integral of the spin density's size, which is 1.31 μB per atom, changes by −0.68% when squeezed and by +0.68% when stretched, so d ln m/d ln V is 0.34. The net moment doesn't change.", "The remaining notes are on the crystal's structure and ground state.", "The ground state's bands, in r²SCAN, touch or overlap only slightly, and that functional can close a real gap."]}, "run_times": {"this_property": ["r²SCAN relaxation in a fixed cell, 7 runs (7 atoms, 648 k-points, spin-polarised): from 31 s (2 steps) to 44 s (4 steps) on 16 vCPUs (AMD EPYC), summing to 4.5 min."]}}